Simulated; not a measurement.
{"formula": "BaCa3Ge2", "space_group": "Pmc2_1", "property": "electric field gradients and quadrupole couplings", "method": {"name": "r²SCAN", "program": "dft", "known_error": "In our tests on 74 crystals, 83 quadrupole couplings of various elements lay typically 10% from the measured ones, and within 25% four times in five, though small ones can be far off."}, "notes": ["The gradients are for atoms at rest. Vzz is the tensor's principal value of largest size. A coupling is the size of eQVzz/h, for the isotope's tabulated quadrupole moment Q (Stone, IAEA, INDC(NDS)-0833, 2021). A site's number counts its element's sites in the structure's order."], "caution": "Some of these results are doubtful; see the notes after them.", "structure": {"cell": {"a": 4.972, "b": 9.083, "c": 8.188}, "sites": [["Ba", "2a", 0, 0.075, 0], ["Ca", "2a", 0, 0.3339, 0.3731], ["Ca", "2b", 0.5, 0.1827, 0.6647], ["Ca", "2b", 0.5, 0.4306, 0.0539], ["Ge", "2a", 0, 0.3604, 0.7438], ["Ge", "2b", 0.5, 0.1547, 0.2852]], "relaxed_in": "r²SCAN", "starting_structure": "a calculated one from the Alexandria database"}, "values": {"sites": {"Ba": {"Vzz_1e21_V_per_m2": 7.28, "asymmetry": 0.43, "Vzz_axis": "at 17° to its shortest bond (to Ge)", "isotope": "137Ba", "quadrupole_coupling_size_MHz": 41.6, "highest_NQR_line_MHz": 21.4}, "Ca1": {"Vzz_1e21_V_per_m2": 0.73, "asymmetry": 0.07, "isotope": "43Ca", "quadrupole_coupling_size_MHz": 0.721, "highest_NQR_line_MHz": 0.154}, "Ca2": {"Vzz_1e21_V_per_m2": -0.75, "asymmetry": 0.85, "isotope": "43Ca", "quadrupole_coupling_size_MHz": 0.743, "highest_NQR_line_MHz": 0.147}, "Ca3": {"Vzz_1e21_V_per_m2": -0.41, "asymmetry": 0.42, "isotope": "43Ca", "quadrupole_coupling_size_MHz": 0.402, "highest_NQR_line_MHz": 0.085}, "Ge1": {"Vzz_1e21_V_per_m2": 1.68, "asymmetry": 0.58, "isotope": "73Ge", "quadrupole_coupling_size_MHz": 7.95, "highest_NQR_line_MHz": 1.29}, "Ge2": {"Vzz_1e21_V_per_m2": -3.76, "asymmetry": 0.68, "isotope": "73Ge", "quadrupole_coupling_size_MHz": 17.8, "highest_NQR_line_MHz": 2.86}}}, "ground_state": {"method": "r²SCAN", "program": "dft", "energy_above_hull_meV_per_atom": 22, "magnetic_order": "none"}, "notes_on_the_results": {"notes": ["Where the asymmetry is near 1, Vzz's sign and axis say little.", "The remaining notes are on the crystal's structure and ground state.", "At its size, the gap in r²SCAN is typically 20 to 40% too narrow, by our tests, and can be under half the real one."]}, "run_times": {"this_property": ["r²SCAN single point with electric field gradients (12 atoms, 108 k-points): 26 s on 4 vCPUs (AMD EPYC)."]}}